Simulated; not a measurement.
{"formula": "SrMg3TiN4", "space_group": "I4_1/a", "property": "point defect", "of": {"defect": "Ho on Sr's site"}, "method": {"name": "HSE06 supercell at one k-point, with the atoms held where r²SCAN left them after a search in PBEsol, and corrected for its size, with the 4f electrons of Ho held in the core, as many as Ho³⁺ has", "program": "VASP 6.6.1, with our DFT code for the band gap and the permittivities, and pydefect 0.10.1 for the correction", "known_error": "This sort of defect wasn't checked systematically, but donors' levels deeper than 0.1 eV were 0.3 eV from measured ones on average, and anion vacancies' 0.5 eV; any level at which the 4f shell of Ho gains or loses an electron is missing, and so is any charge that needs one."}, "notes": ["Charges from +1 to −3 were calculated, in a supercell of 72 atoms whose images lie 10.8 Å apart. There, at one mean-value k-point, away from Γ, VASP relaxed 19 defect structures with PBEsol, and then, with r²SCAN, the best at each charge that the defect held. A relaxation stops, often at its first step in the second functional, once it is predicted to gain under 4 meV more in the first or 8 meV in the second, and that gain is counted. One that runs out of steps may have up to 50 meV left. The size correction (after Kumagai and Oba) uses a static permittivity of 15 to 22 by axis.", "VASP then ran HSE06 on six of the defect's structures and on the perfect cell, with the atoms held. Those are the states that were stable in r²SCAN or might become so, and the hybrid hasn't tested any other charge. The valence-band top is the perfect cell's highest level, moved by r²SCAN's step from its k-point to the true top, and the gap of 3.6 eV is HSE06's by our DFT code.", "The 4f electrons of Ho are held in the core, so any band edge, level or trapping that they would bring is left out.", "Only the nearest neighbours are listed, so longer bonds may be left out.", "The remaining notes are on the crystal's structure and ground state.", "The gap in r²SCAN is typically 20 to 30% too narrow, by our tests."], "caution": "Some of these results are doubtful; see the notes after them.", "structure": {"origin_choice": 2, "cell": {"a": 11.845, "c": 13.731}, "sites": [["Sr", "16f", 0.2446, 0.0042, 0.3155], ["Mg", "16f", 0.0158, 0.4021, 0.8177], ["Mg", "16f", 0.023, 0.4083, 0.5596], ["Mg", "16f", 0.0237, 0.4078, 0.0626], ["Ti", "16f", 0.0273, 0.4205, 0.31], ["N", "16f", 0.0631, 0.0862, 0.4276], ["N", "16f", 0.0657, 0.0787, 0.1943], ["N", "16f", 0.0758, 0.0759, 0.6864], ["N", "16f", 0.0848, 0.0837, 0.9422]], "relaxed_in": "r²SCAN", "starting_structure": "a guess, made by putting other elements into another crystal's structure, and relaxing or resizing it with learned potentials"}, "values": {"host_band_gap_eV": 3.59, "stable_charges": [1, 0, -1], "further_charges_may_be_stable": true, "transition_levels": [{"charges": "+1/0", "above_valence_band_eV": 3.23, "below_conduction_band_eV": 0.37}, {"charges": "0/-1", "above_valence_band_eV": 3.37, "below_conduction_band_eV": 0.22}]}, "ground_state": {"method": "r²SCAN", "program": "our DFT code", "energy_above_hull_meV_per_atom": 0, "magnetic_order": "none"}, "notes_on_the_results": {"notes": ["As the Fermi level rises through the gap, the defect's charge goes from +1 to 0, then −1. (+1/0) lies 3.23 eV above the valence-band top and 0.37 eV below the conduction-band bottom. (0/−1) lies 3.37 eV above the valence-band top and 0.22 eV below the conduction-band bottom.", "Counting from the valence-band top, the study from r²SCAN's energies, in the same gap, has (+1/0) at 3.01 eV. That study's energy at a charge of 0 isn't plain r²SCAN's, whose self-interaction tends to spread a carrier. The trapped electron's energy is taken from its orbital, as calculated in the same structure without that carrier.", "At a charge of +1, it has 5 N at 2.35 to 2.75 Å, 3 Mg at 3.09 to 3.39 Å and 3 Ti at 3.30 to 3.38 Å, where Sr had 8 N at 2.76 to 3.10 Å, 3 Mg at 3.34 Å and 3 Ti at 3.34 Å (of which 3 N are now 3.06 to 3.63 Å away), and lies 0.5 Å off the site. At a charge of 0, with one unpaired electron, it has 5 N at 2.39 to 2.84 Å, 3 Mg at 3.08 to 3.46 Å and 3 Ti at 3.23 to 3.49 Å, where Sr had 8 N at 2.76 to 3.10 Å, 3 Mg at 3.34 Å and 3 Ti at 3.34 Å (of which 3 N are now 3.09 to 3.57 Å away), and lies 0.5 Å off the site. At a charge of −1, it has 6 N at 2.34 to 3.00 Å, 3 Mg at 3.07 to 3.42 Å and 2 Ti at 3.25 to 3.32 Å, where Sr had 8 N at 2.76 to 3.10 Å, 3 Mg at 3.34 Å and 3 Ti at 3.34 Å (of which 1 Ti is now 3.53 Å away and 2 N are now 3.25 to 3.55 Å away), and lies 0.5 Å off the site.", "With self-interaction taken out, the study in r²SCAN traps an electron 0.59 eV from the conduction-band bottom, at a charge of 0. Methods can differ by half an eV or more on such a carrier, even on one structure.", "No starting structure put a second electron into the first one's distortion, so a state with two may lie lower than any here, which would deepen its level or add one.", "The charge 0 is stable by only 0.07 eV, which is within this method's error, so it may not be stable at all. HSE06 often makes so wide a gap too narrow, by a few tenths of an eV or, in the widest, by over 2 eV, so levels may lie further from one edge or both than is given, and one just inside the true gap may be missed."]}, "run_times": {"this_property": ["Our DFT code, r²SCAN single point (72 atoms, 16 k-points): 14 s on 16 vCPUs (Intel Xeon).", "Our DFT code, HSE06 single point with band energies (72 atoms, 2×2×2 k-mesh, bands at 2 k-points): 4.5 min on 32 vCPUs (Intel Xeon).", "Our DFT code, r²SCAN single point with band energies (72 atoms, 3×3×3 k-mesh, bands at 4 k-points): 13 s on 16 vCPUs (AMD EPYC).", "Our DFT code, r²SCAN DFPT Γ-point phonons, permittivity and Born charges with their ground state (72 atoms, 16 k-points, further k-points of its own for the field's response): 10 min on 16 vCPUs (Intel Xeon).", "pydefect, finite-size charge corrections, 31 runs: 2 to 3 s each on 4 vCPUs, summing to 66 s.", "Its runs, timed or not, include those on the perfect crystal, and the semilocal search for the defect's structures."]}}